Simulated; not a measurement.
{"formula": "BiGa2BO6", "space_group": "C2/c", "property": "elastic stiffness", "method": {"name": "r²SCAN, from the stresses under small strains with the atoms relaxed, at 0 K", "program": "dft", "known_error": "In our tests of r²SCAN on semiconductors and insulators without moments, the bulk modulus was typically 6% from the measured one (167 crystals), and the shear modulus 4%, mostly too high (57)."}, "notes": ["The values leave out spin–orbit coupling.", "The remaining notes are on the crystal's structure and ground state.", "With spin–orbit coupling a gap in r²SCAN is usually too narrow, so it needn't be nearer the real one than the gap without."], "caution": "Some of these results are doubtful; see the notes after them.", "structure": {"cell": {"a": 10.525, "b": 8.685, "c": 6.043, "beta": 118.98}, "sites": [["Bi", "4e", 0, 0.1874, 0.25], ["Ga", "8f", 0.2026, 0.4325, 0.1399], ["B", "4e", 0, 0.8187, 0.25], ["O", "8f", 0.0853, 0.2694, 0.9799], ["O", "8f", 0.0987, 0.0841, 0.6978], ["O", "8f", 0.1662, 0.4106, 0.4136]], "relaxed_in": "r²SCAN", "starting_structure": "a calculated one from the Alexandria database"}, "values": {"bulk_modulus_GPa": null, "shear_modulus_GPa": null, "young_modulus_GPa": null, "poisson_ratio": null, "elastically_stable": null, "elastic_constants_GPa": null, "density_g_per_cm3": 6.26}, "ground_state": {"method": "r²SCAN", "program": "dft", "energy_above_hull_meV_per_atom": 83, "magnetic_order": "none"}, "notes_on_the_results": {"notes": ["A strain of about 1% moves atoms by up to 0.36 Å, and that cell ends about 6 meV per atom below the relaxed crystal. So the crystal is unstable, or only a small barrier keeps it from a lower structure, and there are no reliable elastic constants. Atoms of the site O2, counting that element's sites in the structure's order, move furthest, one of them roughly along [01−1], under the strain ε₅ = −1.5%, ε₆ = +1.5% (x along a and y in the plane of a and b).", "A linear fit to the stresses all the same gives, in GPa, C₁₁ = 173, C₁₂ = 77.7, C₁₃ = 67.7, C₂₂ = 173, C₂₃ = 108, C₃₃ = 236, C₄₄ = 31.1, C₅₅ = 59.9, C₆₆ = −51.0, C₁₅ = 7.6, C₂₅ = 14.1, C₃₅ = −8.0, C₄₆ = 74.2 (atoms relaxed under strains of about 1%, x along a and y in the plane of a and b). By those the crystal would be mechanically unstable, but such a fit can't show that it is. These numbers may be far off, and don't count as results.", "That fit includes the lower structure's stress, so its numbers aren't this crystal's.", "The remaining notes are on the crystal's structure and ground state.", "Without spin–orbit coupling, a wide gap in r²SCAN of an oxide of Bi is typically within about 10% of the measured edge of absorption."]}, "run_times": {"this_property": ["r²SCAN relaxation in a fixed cell for the elastic constants, 8 runs (20 atoms, 80 k-points): from 17 s (6 steps) to 58 s (9 steps) on 16 vCPUs, summing to 4.6 min."]}}